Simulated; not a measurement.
{"formula": "Ag2BeSiS4", "space_group": "I-4", "property": "point defect", "of": {"defect": "Si vacancy"}, "method": {"name": "r²SCAN supercell at one k-point, searched from several starting structures in PBEsol, corrected for its size, and set against HSE06's band edges", "program": "VASP 6.6.1, with our DFT code for the band edges and the permittivity, and pydefect 0.10.1 for the correction", "known_error": "This sort of defect wasn't checked systematically, but donors' levels deeper than 0.1 eV were 0.4 eV from measured ones on average, and anion vacancies' 0.6 eV; formation energies were 0.5 eV off for Schottky and Frenkel pairs, nearly all in halides, and a like calculation of neutral oxygen vacancies was 0.8 eV off."}, "notes": ["Charges from +2 to −4 were calculated, in a supercell of 48 atoms whose images lie 10.1 Å apart. There, at one mean-value k-point, away from Γ, VASP relaxed 50 defect structures with PBEsol, and then, with r²SCAN, the best at each charge that the defect held. A relaxation stops, often at its first step in the second functional, once it is predicted to gain under 4 meV more in the first or 8 meV in the second, and that gain is counted. One that runs out of steps may have up to 50 meV left. The size correction (after Kumagai and Oba) uses a static permittivity of 8.1 to 8.6 by axis.", "The remaining notes are on the crystal's structure and ground state.", "r²SCAN puts Cu's and Ag's filled d levels too high, so such a compound's gap is typically 0.6 to 1.1 eV too narrow, and can close."], "caution": "Some of these results are doubtful; see the notes after them.", "structure": {"cell": {"a": 5.63, "c": 9.646}, "sites": [["Ag", "2a", 0, 0, 0], ["Ag", "2c", 0, 0.5, 0.25], ["Be", "2b", 0, 0, 0.5], ["Si", "2d", 0, 0.5, 0.75], ["S", "8g", 0.1858, 0.25, 0.6232]], "relaxed_in": "r²SCAN", "starting_structure": "a calculated one from the Alexandria database"}, "values": {"host_band_gap_eV": 3.38, "stable_charges": [2, 1, 0, -2, -3, -4], "further_charges_may_be_stable": true, "transition_levels": [{"charges": "+2/+1", "above_valence_band_eV": 0.71, "below_conduction_band_eV": 2.67}, {"charges": "+1/0", "above_valence_band_eV": 0.9, "below_conduction_band_eV": 2.49}, {"charges": "0/-2", "above_valence_band_eV": 1.43, "below_conduction_band_eV": 1.95}, {"charges": "-2/-3", "above_valence_band_eV": 1.95, "below_conduction_band_eV": 1.43}, {"charges": "-3/-4", "above_valence_band_eV": 2.71, "below_conduction_band_eV": 0.67}], "formation_energy_with_fermi_level_at_valence_band_top_eV": {"+2": 0.88, "+1": 1.59, "0": 2.49, "-2": 5.35, "-3": 7.31, "-4": 10.02}, "formation_energy_with_fermi_level_in_mid_gap_eV": 1.97, "growth_for_these_energies": {"favours_the_defect": "most", "chemical_potentials_from_elements_at_0_K_eV": {"Si": -2.33}, "in_equilibrium_with": ["elemental S", "solid BeS from the Materials Project", "solid Ag₁₀Si₃S₁₁ from the Materials Project"]}, "opposite_growth": {"chemical_potentials_from_elements_at_0_K_eV": {"Si": -1.13}, "in_equilibrium_with": ["elemental Ag", "solid BeS from the Materials Project", "solid SiS₂ from the Materials Project"], "adds_to_formation_energy_eV": 1.2}, "unpaired_electrons": {"+2": 0, "+1": 1, "0": 0, "-2": 2, "-3": 1, "-4": 0}}, "ground_state": {"method": "r²SCAN", "program": "our DFT code", "energy_above_hull_meV_per_atom": 0, "magnetic_order": "none"}, "notes_on_the_results": {"notes": ["Aligned by the mean electrostatic potential, HSE06's valence-band top lies 0.54 eV below r²SCAN's, and its conduction-band bottom 0.16 eV above r²SCAN's, whose gap is 2.68 eV with the supercell's settings. Unless it is said below, a deep level stays put while those edges move, so its depth changes by that edge's shift.", "The level (0/−2) takes more than one electron at once, but there the charge −1 lies 0.07 eV higher, so near that a negative U isn't shown.", "At a charge of −4, one Ag atom nearby moves 3.6 Å, into the empty site, and then has 4 S at 2.45 to 2.59 Å. At a charge of −3, with one unpaired electron and 63% of the atoms' spin on one Ag and three S, one Ag atom nearby moves 3.7 Å, into the empty site, and then has 4 S at 2.45 to 2.51 Å, while one other Ag atom moves 2.2 Å. At a charge of −2, with two unpaired electrons and 64% of the atoms' spin on one Ag and four S, one Ag atom nearby moves 3.6 Å, into the empty site, and then has 4 S at 2.41 to 2.47 Å. At a charge of 0, one S atom nearby moves 1.7 Å towards the site, and then has 2 S at 2.08 to 2.11 Å. At a charge of +1, with one unpaired electron and 46% of the atoms' spin on one S, one S atom nearby moves 1.8 Å, into the empty site, and then has 2 S at 2.09 Å.", "At a charge of 0 the defect can capture an electron from the conduction-band bottom, which frees 1.88 eV. Its luminescence isn't settled, since its level (0/−1) turns on whether one of its orbitals moves with a band edge, which is in doubt, so these numbers are only for information. The atoms then rearrange, by 39.7 amu^½ Å in mass-weighted distance, and give 1.72 eV to phonons, so the emission peaks at 0.16 eV. Of that relaxation, 0.10 eV is the correction for the cell's size, mostly for the ions' polarisation beyond it. The motion and its forces are only those within the cell. An atom moves by 1.5 Å or more, so that distance is too long if a like site lies nearer. By the forces that set off that motion, the phonons' mean energy is 22 meV, and so the Huang–Rhys factor is 77. That makes the band 0.46 eV wide at half its height in the cold, and 0.72 eV at 300 K. The two states' parabolas cross 0.00 eV up, which is the classical barrier to capture without light. Any error in HSE06's gap passes into these energies. This capture is at the level (0/−1), 1.50 eV above the valence-band top and 1.88 eV below the conduction-band bottom. That isn't among the levels above, since the state at a charge of −1 misses being stable by 0.07 eV where it comes nearest. In that state, with one unpaired electron and 48% of the atoms' spin on three S and one Ag, one Ag atom nearby moves 3.6 Å, into the empty site, and then has 4 S at 2.42 to 2.45 Å.", "At a charge of −2 or above, the vacancy's holes can bond the anions around it in many ways. So further starting structures brought those anions together, or moved one towards the empty site. The most promising new structures, if any, were also relaxed in r²SCAN, and count where it finds them clearly lower. A still lower one isn't ruled out. Not every starting structure settled in the search for a distortion that traps a hole at a charge of −4, so a lower state at a charge of −3 may have been missed.", "These further numbers aren't settled. At a charge of −3 the search for a trapped hole found one that is bound by 2.70 eV, but without the hole that structure relaxes in PBEsol to 0.22 eV below the counted one at −4. The distortion that traps the hole costs 0.11 eV, so that its light would peak at 0.57 eV.", "With the Fermi level at the conduction-band bottom, Be on Si's site and a distant vacancy of Be together cost 2.8 eV less, so there this vacancy may turn into such a pair.", "These numbers aren't settled, and are only for information. With the Fermi level at the valence-band top, the formation energy came out at 3.99 eV at a charge of −1.", "With the Fermi level less than 0.95 eV below the conduction-band bottom its energy is below zero, so it would form until it had pushed the Fermi level back.", "The size correction reaches 4.3 eV, so the energy at a charge of −3 and −4 is less sure. The charge +1 is stable by only 0.09 eV, which is within this method's error, so it may not be stable at all. Its structure at a charge of +2 isn't described here, and may differ by bonds that are broken or made. Each charge's spin was chosen at a k-point that splits degenerate levels, and in PBEsol unless another came close there, so a higher one may be the true one. At a charge of −4, −3 and −2 it has in effect become Ag on Si's site beside a vacancy of Ag. No barrier to that change was calculated, so a plain vacancy may persist, with other levels. Only the nearest neighbours are listed, so longer bonds may be left out. HSE06 often makes so wide a gap too narrow, by a few tenths of an eV or, in the widest, by over 2 eV, so levels may lie further from one edge or both than is given, and one just inside the true gap may be missed. The edges' error also passes into the formation energies of charged states, and of those with a shallow or localised carrier."]}, "run_times": {"this_property": ["Our DFT code, r²SCAN single point (8 atoms, 4×4×4 k-mesh): 11 s on 4 vCPUs (AMD EPYC 7R43).", "Our DFT code, HSE06 single point with band energies (8 atoms, 4×4×4 k-mesh, bands at 1 k-point): 13 s on 16 vCPUs (AMD EPYC).", "Our DFT code, r²SCAN single point with band energies (8 atoms, 5×5×5 k-mesh, bands at 4 k-points): 7 s on 4 vCPUs (Intel Xeon 6975P-C).", "Our DFT code, r²SCAN DFPT Γ-point phonons, permittivity and Born charges with their ground state (8 atoms, 5×5×5 k-mesh, further k-points of its own for the field's response): 87 s on 4 vCPUs (Intel Xeon Platinum 8488C).", "pydefect, finite-size charge corrections, 56 runs: 2 to 5 s each on 4 vCPUs, summing to 2.2 min.", "Its runs, timed or not, include those on the perfect crystal, and any on an element, but not those behind its hull of competing phases."]}}